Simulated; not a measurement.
{"formula": "Ta2W2O11", "space_group": "C2", "property": "second-order optical susceptibility", "method": {"name": "r²SCAN perturbation theory to third order, for the electrons at low frequency with the ions held", "program": "The DFT code, with our own scripts for the figures over directions", "known_error": "In our tests on 17 crystals with gaps over 1.5 eV in r²SCAN, a main entry was typically 15% from the one measured with infrared light and at worst 3 times it, in NaNO₂, and small entries were far rougher."}, "notes": ["The response has local fields but no excitons, and keeps r²SCAN's own gap, which is about 2.5 eV on its k-mesh, though a mesh can miss the band edges.", "d is half of χ⁽²⁾, in Voigt's notation with x along a, y along b and z normal to both. Symmetry, and Kleinman's at low frequency, gives the entries that aren't listed, and all change sign in the inverted crystal.", "A powder's d is Kurtz and Perry's root mean square over orientations, which ignores phase matching. The largest d is a size, without its sign.", "The values leave out spin–orbit coupling.", "The remaining notes are on the crystal's structure and ground state.", "The gap in r²SCAN is typically 20 to 30% too narrow, by our tests.", "With spin–orbit coupling a gap in r²SCAN is usually too narrow, so it needn't be nearer the real one than the gap without."], "caution": "Some of these results are doubtful; see the notes after them.", "values": {"powder_d_pm_per_V": 3.56, "largest_d_with_pump_and_harmonic_polarised_alike_pm_per_V": 6.02, "light_polarised_for_that_d": "at θ = 82° from z and φ = 147° from x", "d_pm_per_V": {"d16": -5.47, "d22": 2.78, "d14": 1.01, "d23": 0.53}, "refractive_indices_for_light_polarised": {"at θ = 3° from z and φ = 180° from x": 1.893, "along b": 1.924, "at θ = 87° from z and φ = 0° from x": 1.981}, "miller_ratio_pm_per_V": 0.174}, "structure": {"cell": {"a": 12.588, "b": 7.232, "c": 13.861, "beta": 114.86}, "sites": [["Ta", "4c", 0.2332, 0, 0.2717], ["Ta", "4c", 0.2492, 0.3315, 0.9613], ["W", "2a", 0, 0.1079, 0], ["W", "2b", 0, 0.5818, 0.5], ["W", "4c", 0.2296, 0.2729, 0.4878], ["O", "4c", 0.0904, 0.3635, 0.4727], ["O", "4c", 0.095, 0.2693, 0.9717], ["O", "4c", 0.0976, 0.7361, 0.4765], ["O", "4c", 0.0937, 0.9031, 0.98], ["O", "4c", 0.1058, 0.0885, 0.1491], ["O", "4c", 0.1054, 0.5605, 0.646], ["O", "4c", 0.1995, 0.8343, 0.3528], ["O", "4c", 0.2021, 0.2155, 0.3522], ["O", "4c", 0.2136, 0.5807, 0.9925], ["O", "4c", 0.2201, 0.3408, 0.8185], ["O", "4c", 0.222, 0.0346, 0.5246]], "relaxed_in": "r²SCAN", "starting_structure": "a calculated one from the Alexandria database"}, "ground_state": {"method": "r²SCAN", "program": "dft", "energy_above_hull_meV_per_atom": 111, "magnetic_order": "none"}, "notes_on_the_results": {"notes": ["Miller's ratio is the powder's d over the cube of the mean linear susceptibility. The run bounds its own numerical error at 0.01 pm/V in an entry of d.", "A vibration at Γ is imaginary, at 27i cm⁻¹, so in r²SCAN the crystal would distort, unless zero-point motion or heat holds it. The values are for the structure as it stands.", "The remaining notes are on the crystal's structure and ground state.", "Another structure of this formula, one from OQMD in space group R-3m, lies 77 meV per atom below the crystal."]}, "run_times": {"this_property": ["r²SCAN DFPT Raman tensors and χ⁽²⁾ with their ground state (30 atoms, 32 k-points, further k-points of its own for the field's response): 4.9 min on 16 vCPUs (Intel Xeon)."]}}